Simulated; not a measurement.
{"film": "amorphous Ga–Zn oxide (Ga:Zn = 1:1)", "defect": "a proton", "series": "Protons in whole cells of amorphous In–Ga–Zn oxides, from film to film", "method": "Plane-wave PAW DFT in our DFT code, at the one k-point (¼, ¼, ¼) and at the film's own fixed lattice. r²SCAN found the structures, with the middle of a smooth cutoff at 330 eV in the searches and then at 540 eV. HSE06, DD-PBE0 and HISS are single points at those structures, at 510 eV. DD-PBE0 has 1/ε∞ = 0.306 of exact exchange, by the film's calculated ε∞, and HISS is a double range-separated hybrid. An even number of electrons was relaxed without spin, and then tested for a lower magnetic state in r²SCAN, but not in the hybrids. \"HSE06, relaxed\" has each structure converged again in HSE06. The search alone was at the k-point (½, ½, ½). A site is named by the metals about its O in the perfect film. The proton was relaxed from three starts on every O, and from more on the lower ones, with no anneal of the film. The hydride was relaxed in holes throughout the cell, and again about the lowest. A minimum or a hop wasn't kept if its atoms that move over 0.5 Å are 20 or more, and form a chain across the cell, and so join their own images. A glass can relax for good when it's disturbed. So at low or limiting minima the defect was undone and the film relaxed, and any gain of over 0.05 eV was added back there, and at each minimum that is nearer to that film than to the first. That test can miss a gain, so a low site may still owe some of its depth to one. It can also find a gain that a form hadn't taken, which puts that form too high. At −1, H was also searched throughout the cell as a hydroxyl beside two electrons that metals trap, mostly by drawing two metals together as the O between them made way. That search was at (¼, ¼, ¼), and passed over any form whose undoing left the glass itself lower. Each such form has its own correction for images. It had no hops, so how fast it arises is unknown. The table's energies are r²SCAN single points at 540 eV on the search's structures. An O's lowest minimum may also be one that the search for hops came upon, and the low sites were searched hardest. The cell's lowest were relaxed again at 540 eV. A linear fit of ours, of the hybrids' energies to interatomic distances, then picked any further minima of charge +1 that a hybrid might put under the lowest, and up to three of those were converged too. One was passed over if it lay in another relaxed film, or if its own or a neighbour's undoing showed a gain in r²SCAN, or by that fit one of over half its depth in a hybrid. No value is the fit's. A formation energy has the Fermi level at the same method's conduction edge, with the atoms at rest, counts O from ½O₂ and H from ½H₂, and has Kumagai and Oba's correction for a charge's images, as the mean over the cell's converged structures at that charge. The level is the Fermi level at which the lowest forms that were found at the two charges tie, wherever they lie in the cell. It's counted from that edge, so one in the gap is negative. Lengths, charges and harmonic wavenumbers are r²SCAN's. In, Ga and Zn count as bonded to O within 2.65, 2.35 and 2.5 Å, and to H within 2.45, 2.2 and 2.25. A bond to O is broken or made if it passes that by 0.15 Å on both sides.", "film's_making": "The film is modelled by 8 cubic, periodic and stoichiometric cells of 162 atoms, with no surface and no hydrogen of their own. A learned potential cooled each from a melt, at 10 K/ps from 1,900 to 700 K, at no pressure. r²SCAN relaxed the cells to zero pressure, though a cube keeps a shear stress of about 1 GPa, and aged them: it put a vacancy (neutral, and +2) or a proton at each O, or a hydride beside each metal atom, relaxed, undid that and relaxed again, and kept any form that was over 0.04 eV lower with no O–O or metal–metal bond. A wider search can still find lower ones. A sputtered or ALD film isn't made so, and its structure may differ.", "known_errors": "In six cells of different compositions, r²SCAN's search for the proton went on with more starts at every O and about 70% more hops, which lowered the lowest site in one, by 0.06 eV. An anneal by a learned potential, of 32 ps at up to 900 K, then led to a deeper site in two, by 0.12 and 0.18 eV (9 and 15% of the long-range barrier), or in all six, by up to 0.5, if changes that span the cell count. None of those cells was of lowered density. Some of a site's depth in a hybrid may be a gain of the film's that r²SCAN lacks. The remaining tests were of defects at single sites in such films. Forms in five compositions were relaxed again in cells eight times as large, in r²SCAN at the lower cutoff and with no new search. Some bare vacancies then gave their electrons to the band, and fell by 0.4 to 1.5 eV (30% of r²SCAN's gap or more), so the small cell can hold forms that a film wouldn't. They were all three neutral ones whose filled level lay within 0.3 eV of the conduction edge, three of 13 from there to 0.7, and seven of nine at +1 within 0.6, but none of 13 deeper forms. With electrons kept at the defect, 39 levels moved by 0.05 eV (root mean square; 4% of that gap), and 81 formation energies by 0.06, but 20 others, in which more than five atoms move over 0.5 Å, by 0.18 (15%). At the same structures, 16 r²SCAN levels differed in VASP by 0.04 eV, and 40 formation energies by 0.07 (root mean squares; 3 and 5% of the gap). From each method's conduction edge, 29 levels lay on average 0.57 eV higher in r²SCAN than in the RPA with G₀W₀'s edge, and 0.40 higher in HSE06 (19 and 14% of G₀W₀'s gap). DD-PBE0's and HISS's differed from the RPA's by 2 and 5% of it (root mean squares), though their gaps are 17% wider. Those tests were made before the hydroxyl was searched at −1. With about twice the starts its energy stayed within 0.05 eV at 17 of 24 sites, fell at six, by up to 0.3 eV (about 25% of r²SCAN's gap), and rose at one, by 0.4. A site then also starts from the whole cell's other minima, which lowered about one in eight, by a median of 0.3 eV and up to 1.2. Others may be missed by as much. In cells eight times as large, 20 forms with two electrons trapped beside one H were relaxed again too. Five of the nine whose filled level lay over r²SCAN's conduction edge or within 0.3 eV of it gave them to the band, but none of 11 deeper ones. With their electrons kept, their levels moved by 0.05 eV (root mean square; 3% of r²SCAN's gap). With the hydroxyl, 13 r²SCAN levels differed in VASP by 0.02 eV (2% of the gap), and 11 lay on average 0.57 eV over the RPA's, HSE06's 0.36 over, DD-PBE0's 0.04 under and HISS's 0.06 over (19, 12, 1 and 2% of G₀W₀'s gap). The correction for images puts its whole charge at the H, which by a model of two point charges lowers its level by about 0.02 eV.", "lab_check": "We found no measured thermodynamic level or formation energy of this defect in an amorphous film, so those and their trends with composition are unchecked. r²SCAN and HSE06 make H a shallow donor in crystalline ZnO, In₂O₃ and β-Ga₂O₃, as H or muonium is observed to be, while DD-PBE0 and HISS put its (+1/−1) level 0.3 eV under β-Ga₂O₃'s conduction edge. In dense amorphous InGaZnO₄ each method makes the lowest H⁺ stabler than the lowest H⁻ up to the conduction edge, in all eight cells, and in HSE06 no neutral atom was stable at any of 58 sites, as measured carriers and muons imply. A hydroxyl beside two trapped electrons, which was searched after that check, is stabler than the cell's lowest H⁺ at the edge in one of them in DD-PBE0 and HISS, and in none in r²SCAN or HSE06. With no bar set, H⁻'s filled level there (at the 50 or so sites where it stood out from the valence band) was on average 27% shallower in HSE06 than a measured state that grows with H but may be OH's, and 3 to 6% deeper in HISS and DD-PBE0. Five of hydrogen's harmonic wavenumbers in crystalline ZnO and In₂O₃ were 5.3% from measured ones in r²SCAN (root mean square, with the stretches' anharmonicity taken out), which just misses our bar of 5%. HSE06's gap of amorphous InGaZnO₄ is 21% under measured ones, and DD-PBE0's and HISS's are 8 to 9% over.", "cell": {"name": "cell 3", "atoms": "Ga36 Zn36 O90", "side_Å": 12.71, "film's_density_g/cm³": 5.17, "defects_per_cm³": "5e+20"}, "table_in_r²SCAN": {"columns": "the O and its metals; and at its lowest minimum, H's distances to that O and to the next in Å, the furthest move of an atom of the film in Å, and the energy. Energies are in eV, over the table's lowest.", "rows": ["72 Ga2Zn 0.982 2.02 0.3 1.04", "73 GaZn2 1.019 1.61 0.4 0.72", "74 GaZn2 0.983 1.91 0.9 0.40", "75 Ga3Zn 0.979 2.15 1.0 1.18", "76 Ga2Zn 0.976 2.25 0.3 0.69", "77 GaZn2 0.983 1.90 0.4 0.68", "78 GaZn2 0.975 2.39 0.6 0.65", "79 Ga2Zn2 0.971 2.31 0.9 1.55", "80 Ga2Zn 0.993 1.93 0.4 0.93", "81 Zn3 0.973 2.39 1.0 0.27", "82 Ga3 0.978 1.91 0.9 0.92", "83 GaZn2 0.993 1.68 1.2 0.84", "84 Ga2Zn 1.048 1.51 0.3 1.20", "85 Ga2Zn2 0.984 1.98 1.8 0.36", "86 Ga2Zn 0.985 1.94 0.6 0.65", "87 Ga2Zn2 0.994 1.66 0.8 0.87", "88 GaZn3 0.970 2.49 1.1 1.00", "89 GaZn3 1.027 1.58 0.8 0.73", "90 Ga2Zn 0.972 2.36 0.8 0.51", "91 GaZn2 0.967 2.78 0.3 0.43", "92 GaZn2 0.980 2.03 0.3 0.76", "93 GaZn3 0.970 2.42 2.2 1.24", "94 Ga3Zn 0.979 2.13 0.7 1.59", "95 GaZn2 0.971 2.77 0.2 0.31", "96 Ga2Zn 0.978 1.91 0.4 0.87", "97 Ga2Zn2 0.987 1.73 2.2 0.83", "98 Ga2Zn 0.991 1.98 0.3 1.26", "99 Ga2Zn2 0.982 2.04 1.3 1.57", "100 GaZn3 0.975 2.30 0.5 0.88", "101 GaZn2 0.970 2.46 0.6 0.58", "102 GaZn2 0.973 2.56 0.4 0.92", "103 GaZn2 1.004 1.65 1.8 0.78", "104 Ga2Zn 0.969 2.58 1.7 0.79", "105 Ga2Zn 0.974 2.58 0.2 0.94", "106 GaZn2 1.018 1.64 0.4 0.79", "107 Ga2Zn 0.979 2.36 0.3 1.21", "108 Ga3 0.970 2.32 1.1 0.94", "109 GaZn2 0.995 1.77 0.7 0.44", "110 Ga2Zn2 0.988 1.96 1.0 1.45", "111 GaZn2 0.994 1.71 2.3 0.29", "112 Ga2Zn 0.966 2.31 0.2 0.68", "113 Ga3 0.986 1.75 0.5 1.03", "114 Ga2Zn 1.000 1.83 0.6 0.98", "115 GaZn2 0.974 2.06 0.7 0.64", "116 Ga2Zn 0.971 2.78 0.4 1.13", "117 GaZn3 1.010 1.68 0.7 0.61", "118 GaZn2 0.996 1.78 0.6 1.16", "119 GaZn3 1.001 1.67 0.6 1.51", "120 Zn4 1.036 1.59 0.8 1.03", "121 GaZn2 0.994 1.69 1.1 0.43", "122 Ga2Zn 0.987 2.03 0.3 0.85", "123 Ga3 0.971 2.31 0.9 0.76", "124 Ga2Zn 0.974 1.85 0.4 0.39", "125 Ga2Zn2 0.981 1.84 1.0 0.75", "126 Ga3 0.990 2.12 0.4 1.58", "127 Ga2Zn 0.965 2.45 0.9 0.37", "128 GaZn3 0.981 1.94 0.7 1.43", "129 Ga2Zn 0.985 1.89 0.5 0.53", "130 Ga3 0.977 2.55 0.2 2.13", "131 Ga3Zn 0.985 1.77 0.6 1.10", "132 Ga2Zn 0.972 2.06 0.5 0.85", "133 GaZn3 0.975 2.04 0.8 0.53", "134 Ga3Zn 0.988 1.82 0.6 2.19", "135 Ga2Zn 0.978 2.16 1.3 1.06", "136 GaZn2 0.972 2.69 0.5 0.99", "137 GaZn2 1.013 1.63 0.3 0.61", "138 Ga2Zn2 0.974 2.27 1.6 0.94", "139 GaZn2 0.970 2.56 0.2 0.47", "140 Ga2Zn 0.976 2.47 0.4 1.30", "141 Ga2Zn 1.011 1.73 0.4 0.37", "142 Ga2Zn 0.988 1.66 0.7 0.77", "143 Ga2Zn2 0.972 2.40 0.6 1.86", "144 Ga3 0.968 2.28 1.0 1.05", "145 GaZn2 0.990 1.78 0.3 1.10", "146 Ga2Zn 0.977 1.92 0.7 0.96", "147 Ga2Zn 1.000 1.68 1.0 1.26", "148 GaZn3 0.975 2.41 0.7 1.71", "149 Ga2Zn 0.995 1.70 0.8 0.86", "150 Ga2Zn 0.983 1.99 0.3 0.70", "151 Ga2Zn2 0.968 2.52 0.8 1.23", "152 Ga2Zn2 1.034 1.49 0.6 1.50", "153 Ga2Zn 0.990 1.82 1.8 0.87", "154 Zn4 1.009 1.58 0.9 0.64", "155 Ga3 0.975 2.30 1.0 1.26", "156 Zn3 0.983 2.02 0.4 0.00", "157 Ga2Zn 1.013 1.68 0.6 0.84", "158 GaZn3 0.979 1.73 2.2 0.36", "159 Ga2Zn 0.991 1.99 0.3 1.35", "160 Ga2Zn 0.976 2.21 0.3 0.97", "161 GaZn2 0.978 2.08 0.6 0.77"], "mean_eV": 0.92, "standard_deviation_eV": 0.41, "mean_by_metals_eV": {"GaZn2": "0.67 at 22 sites", "Ga2Zn": "0.88 at 31 sites", "GaZn3": "1.00 at 10 sites", "Ga2Zn2": "1.17 at 11 sites", "Ga3": "1.21 at 8 sites", "Ga3Zn": "1.51 at 4 sites"}}, "cell's_gap_eV": {"r²SCAN": 1.62, "HSE06": 2.84, "DD-PBE0": 4.11, "HISS": 3.76, "HSE06, relaxed": 2.87}, "lowest_at_charge_+1": [{"site": "O 156 (Zn3)", "its_metals_in_the_perfect_film_(and_how_many_O_each_has)": "Zn at 1.89 Å (4 O), Zn at 1.90 Å (4 O), Zn at 1.91 Å (4 O)", "hydrogen_is": "a hydroxyl", "hydrogen": [{"nearest_O_Å": 0.983, "next_O_Å": 2.01, "between_those_O_Å": 2.89, "nearest_O's_metals": "Zn at 2.04 Å (4 O), Zn at 2.08 Å (4 O), Zn at 2.15 Å (4 O)", "Bader_charge_e": 0.61}], "H's_wavenumbers_cm⁻¹": [3444, 974, 921], "film's_change": {"furthest_move": "O by 0.40 Å"}, "atoms_within_3.5_Å_xyz": "H 0.00 0.00 0.00; O -0.86 0.08 0.47; O 1.08 -0.86 -1.47; Zn -2.05 -0.54 -1.21; Zn -0.83 1.92 1.35; Zn -0.64 -1.19 2.10; O 2.79 0.85 -0.17; O 0.44 2.92 0.31; Ga 0.02 -2.25 -2.01; Zn 1.77 2.28 -0.89; Ga 2.83 -0.76 -1.01; O -1.00 -0.78 -2.92; Zn 0.59 0.25 -3.19; O 1.02 -2.07 2.33; O -1.73 -2.58 -1.21", "formation_energy_eV": {"r²SCAN": -0.74, "HSE06": -0.52, "DD-PBE0": -0.03, "HISS": -0.22, "HSE06, relaxed": -0.5}}, {"site": "O 156 (Zn3)", "its_metals_in_the_perfect_film_(and_how_many_O_each_has)": "Zn at 1.89 Å (4 O), Zn at 1.90 Å (4 O), Zn at 1.91 Å (4 O)", "hydrogen_is": "a hydroxyl", "hydrogen": [{"nearest_O_Å": 0.973, "next_O_Å": 2.13, "between_those_O_Å": 3.05, "nearest_O's_metals": "Zn at 1.93 Å (4 O), Zn at 1.95 Å (4 O)", "Bader_charge_e": 0.6}], "H's_wavenumbers_cm⁻¹": [3597, 973, 705], "film's_change": {"furthest_move": "Zn by 1.10 Å", "move_over_0.5_Å": "1 Zn and 1 Ga", "bonds_broken": "2 Zn–O", "bonds_made": "1 Ga–O and 1 Zn–O"}, "atoms_within_3.5_Å_xyz": "H 0.00 0.00 0.00; O -0.71 0.10 0.65; O 1.16 -0.91 -1.53; Zn -0.70 1.90 1.36; Zn -0.51 -1.22 2.07; O 2.89 0.79 -0.20; O 0.61 2.92 0.36; Zn 1.85 2.22 -0.89; Ga 0.08 -2.29 -2.04; Ga 2.91 -0.82 -1.03; Zn -2.49 -0.94 -1.78; Zn 0.63 0.22 -3.19; O -0.91 -0.90 -3.03; O 1.08 -2.22 2.37; O -1.71 -2.70 -1.32", "formation_energy_eV": {"r²SCAN": -0.64, "HSE06": -0.41, "DD-PBE0": 0.08, "HISS": -0.12, "HSE06, relaxed": -0.39}}], "lowest_H⁻_at_charge_−1,_from_153_starts": [{"hydrogen_is": "H on metal", "hydrogen": [{"nearest_O_Å": 2.589, "its_metals": "Zn at 1.58 Å (3 O), Zn at 1.80 Å (5 O)", "Bader_charge_e": -0.42}], "H's_wavenumbers_cm⁻¹": [1743, 839, 546], "film's_change": {"furthest_move": "O by 0.60 Å", "move_over_0.5_Å": "3 O and 1 Zn", "bonds_broken": "1 Ga–O and 1 Zn–O", "bonds_made": "1 Ga–O"}, "atoms_within_3.5_Å_xyz": "H 0.00 0.00 0.00; Zn 1.40 -0.48 0.55; Zn -0.61 1.68 -0.27; O -2.47 0.75 0.08; O 0.26 2.30 1.60; O 2.81 0.15 -0.76; O -1.26 0.91 -2.54; O 1.28 -2.28 1.47; O 0.82 2.66 -1.19; O -1.48 -0.37 2.63; Ga -2.75 -0.51 1.36; Ga -0.64 1.28 2.86; Zn -2.75 -0.16 -1.86; Ga 2.48 1.95 -1.17", "formation_energy_eV": {"r²SCAN": -0.15, "HSE06": -0.39, "DD-PBE0": -0.96, "HISS": -0.84, "HSE06, relaxed": -0.44}}, {"hydrogen_is": "H on metal", "hydrogen": [{"nearest_O_Å": 2.396, "its_metals": "Ga at 1.54 Å (3 O), Ga at 2.18 Å (4 O)", "Bader_charge_e": -0.39}], "H's_wavenumbers_cm⁻¹": [1995, 646, 594], "film's_change": {"furthest_move": "O by 1.84 Å", "move_over_0.5_Å": "3 O, 1 Zn and 1 Ga", "bonds_broken": "2 Ga–O and 1 Zn–O", "bonds_made": "1 Ga–O and 2 Zn–O"}, "atoms_within_3.5_Å_xyz": "H 0.00 0.00 0.00; Ga 1.18 0.70 0.70; Ga -1.17 -1.69 0.74; O -0.59 -2.11 -0.97; O -2.49 -0.47 1.15; O 0.59 1.80 2.05; O 1.94 2.04 -0.51; O 2.47 -0.37 1.45; O 0.26 -0.03 -2.91; Zn -1.31 -1.15 -2.40; O 0.22 -2.48 1.70; O -2.25 2.17 -0.42; Zn 0.92 -3.19 -1.06", "formation_energy_eV": {"r²SCAN": 0.1, "HSE06": -0.21, "DD-PBE0": -0.81, "HISS": -0.78, "HSE06, relaxed": -0.24}}], "level_(+1/−1)_with_H⁻_alone_at_−1,_from_the_conduction_edge_eV": {"r²SCAN": 0.3, "HSE06": 0.06, "DD-PBE0": -0.47, "HISS": -0.31, "HSE06, relaxed": 0.03}, "methods_agree_on_its_sign": false, "lowest_hydroxyls_beside_two_trapped_electrons_at_charge_−1,_from_372_starts": [{"hydrogen_is": "a hydroxyl", "hydrogen": [{"nearest_O_Å": 0.967, "next_O_Å": 2.12, "between_those_O_Å": 2.87, "nearest_O's_metals": "Ga at 1.87 Å (4 O), Zn at 2.01 Å (5 O)", "Bader_charge_e": 0.58}], "trapped_electrons": {"of_the_highest_filled_level": "Ga with 3 O has 22% (and gains 0.70 e), Ga with 3 O has 16% (and gains 0.54 e)", "closest_of_those_metals": "Ga–Ga at 2.44 Å, against 3.10 in the perfect film"}, "H's_wavenumbers_cm⁻¹": [3697, 1019, 544], "film's_change": {"furthest_move": "O by 1.98 Å", "move_over_0.5_Å": "2 O, 1 Ga and 1 Zn", "bonds_broken": "3 Ga–O and 1 Zn–O", "bonds_made": "1 Ga–O and 2 Zn–O"}, "atoms_within_3.5_Å_xyz": "H 0.00 0.00 0.00; O 0.60 0.41 -0.64; O -1.13 -1.79 -0.01; Ga -0.28 0.54 -2.28; Zn 2.39 -0.50 -0.47; O -2.05 0.59 -1.48; Ga -2.57 -0.68 -0.22; Ga -0.19 -2.37 -1.48; O -2.58 0.28 1.40; O 1.59 -2.41 -0.90; O 2.42 -1.33 1.39; O -0.22 -1.21 -2.90; Zn 1.28 -0.75 2.92; O 0.47 3.25 -0.85; Zn -1.20 -2.68 1.71; O 3.16 1.31 -0.26", "formation_energy_eV": {"r²SCAN": 0.07, "HSE06": -0.25, "DD-PBE0": -0.78, "HISS": -0.61, "HSE06, relaxed": -0.28}, "notes": ["The film doesn't go back once this form is undone, but in r²SCAN stays 0.41 eV over where it began, which could hide a gain of its own."]}, {"hydrogen_is": "a hydroxyl", "hydrogen": [{"nearest_O_Å": 1.005, "next_O_Å": 1.66, "between_those_O_Å": 2.64, "nearest_O's_metals": "Ga at 1.85 Å (4 O), Zn at 2.00 Å (4 O)", "Bader_charge_e": 0.64}], "trapped_electrons": {"of_the_highest_filled_level": "Zn with 2 O has 28% (and gains 0.68 e), Zn with 3 O has 24% (and gains 0.50 e)", "closest_of_those_metals": "Zn–Zn at 2.36 Å, against 3.42 in the perfect film"}, "H's_wavenumbers_cm⁻¹": [2941, 1140, 995], "film's_change": {"furthest_move": "Zn by 1.57 Å", "move_over_0.5_Å": "2 Zn, 4 O and 1 Ga", "bonds_broken": "2 Ga–O and 4 Zn–O", "bonds_made": "1 Ga–O and 1 Zn–O"}, "atoms_within_3.5_Å_xyz": "H 0.00 0.00 0.00; O 0.31 -0.03 -0.96; O -0.17 -0.31 1.62; Ga 1.97 -0.85 -1.03; Zn -1.18 -2.26 -0.59; Zn 0.04 1.48 -2.24; Ga 1.08 0.68 2.49; O 1.81 2.01 1.29; O -2.92 0.37 -0.96; O -0.42 2.92 -1.00; O 3.14 -0.27 0.26; Ga -1.17 -1.43 2.70; Zn 0.67 -3.21 0.53; Zn -2.51 2.21 -0.48; Ga 0.81 3.28 0.32", "formation_energy_eV": {"r²SCAN": 0.16, "HSE06": -0.2, "DD-PBE0": -0.75, "HISS": -0.63, "HSE06, relaxed": -0.23}}, {"hydrogen_is": "a hydroxyl", "hydrogen": [{"nearest_O_Å": 0.969, "next_O_Å": 2.19, "between_those_O_Å": 2.76, "nearest_O's_metals": "Zn at 1.89 Å (4 O), Zn at 1.98 Å (4 O)", "Bader_charge_e": 0.59}], "trapped_electrons": {"of_the_highest_filled_level": "Ga with 3 O has 29% (and gains 0.85 e), Zn with 3 O has 16% (and gains 0.29 e)", "closest_of_those_metals": "Ga–Zn at 2.50 Å, against 3.19 in the perfect film"}, "H's_wavenumbers_cm⁻¹": [3678, 894, 659], "film's_change": {"furthest_move": "O by 1.98 Å", "move_over_0.5_Å": "4 O, 2 Zn and 1 Ga", "bonds_broken": "2 Ga–O and 3 Zn–O", "bonds_made": "2 Zn–O"}, "atoms_within_3.5_Å_xyz": "H 0.00 0.00 0.00; O -0.04 0.27 0.93; O -1.30 1.10 -1.38; Zn 1.57 -0.31 1.73; O 1.15 -0.93 -1.84; Zn -0.46 2.21 0.90; Zn 0.07 0.48 -2.61; Zn -2.71 0.08 -0.38; O 2.91 0.43 0.42; O 0.99 3.02 -0.06; Zn 2.90 -0.86 -1.08; Ga 2.60 2.23 -0.01; Ga -2.76 -0.26 2.10", "formation_energy_eV": {"r²SCAN": 0.26, "HSE06": 0.0, "DD-PBE0": -0.49, "HISS": -0.27, "HSE06, relaxed": -0.03}, "notes": ["The film doesn't go back once this form is undone, but in r²SCAN stays 0.38 eV over where it began, which could hide a gain of its own."]}], "that_level_with_the_lower_of_H⁻_and_a_hydroxyl_beside_two_trapped_electrons_eV": {"r²SCAN": 0.3, "HSE06": 0.06, "DD-PBE0": -0.47, "HISS": -0.31, "HSE06, relaxed": 0.03}, "methods_agree_on_that_one's_sign": false, "notes": ["The defect was undone at 68 minima of charge +1, and the film gained under 0.05 eV at each."], "run_times": ["rough r²SCAN relaxations of a search, in our DFT code, 172 runs (162 to 163 atoms): 123 to 2,461 s each on 4 vCPUs (AMD EPYC, Intel Xeon).", "r²SCAN single points at the search's sites, with the search for lower states, in our DFT code, 4 runs (163 atoms): 66 to 91 s each on one H100.", "r²SCAN relaxation and single point, in our DFT code, 11 runs (162 to 163 atoms): 162 to 682 s each on 8 vCPUs (AMD EPYC, Intel Xeon).", "single points in HSE06, DD-PBE0, HISS, with the search for lower states, in our DFT code, 22 runs (162 to 163 atoms): 37 to 57 s each on one H100.", "HSE06 relaxation and single point, in our DFT code, 9 runs (162 to 163 atoms): 20 to 32 s each on one H100.", "single points in r²SCAN, HSE06, DD-PBE0, HISS, with the search for lower states, in our DFT code (162 atoms): 125 s on one H100.", "single points in HSE06, with the search for lower states, in our DFT code (162 atoms): 37 s on one H100.", "the whole cell's rough r²SCAN force constants, by finite differences, in our DFT code, 15 runs (163 atoms): 114 to 166 s each on one H100.", "r²SCAN saddle search and single point, in our DFT code, 13 runs (163 atoms): 178 to 889 s each on 8 vCPUs (AMD EPYC, Intel Xeon).", "HSE06 saddle search and single point, in our DFT code, 13 runs (163 atoms): 24 to 42 s each on one H100.", "the molecule H₂ in each method, in our DFT code (2 atoms): 50 s on one H200.", "r²SCAN force constants by finite differences, in our DFT code, 7 runs (163 atoms): 254 to 1,033 s each on 8 vCPUs (AMD EPYC, Intel Xeon)."]}